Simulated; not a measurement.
{"formula": "Cs2Cr(NO3)5", "space_group": "P3_221", "property": "Bader charges", "method": {"name": "r²SCAN+U (U = 1 eV on Cr), with Bader's analysis of the density", "program": "our DFT code", "known_error": "In our tests on over 100 crystals, our DFT code's and VASP's mean charges of an element differed by 0.01 e in the median, and by about 0.3 e at most, in perchlorates, where our DFT code's match a calculation with all the electrons."}, "notes": ["Sites are numbered by element in the order of the structure's list, and are given only where an element's atoms differ by 0.05 e or more.", "A Bader charge is not an oxidation state: in a salt it's usually smaller, and in an alloy it also counts how the atoms share the space.", "Our own script averages the atoms' charges, and gives any maximum of the density on a bond between two like atoms of a non-metal or metalloid to those atoms.", "The remaining notes are on the crystal's structure and ground state.", "In our tests on oxides, the gap in r²SCAN with a U missed measured ones by 0.5 eV on average, and was about as often too wide as too narrow.", "r²SCAN+U can choose the wrong magnetic order, or give one to a crystal that really has none."], "caution": "The crystal's structure or ground state is in some doubt; see the notes after the results.", "values": {"mean_charges_e": {"Cs": 0.95, "Cr": 1.91, "N": 0.9, "O": -0.55}, "charges_of_unlike_sites_e": {"O1": -0.45, "O2": -0.53, "O3": -0.57, "O4": -0.65, "O5": -0.66, "O6": -0.54, "O7": -0.49, "O8": -0.49}, "mean_basin_volumes_Å3": {"Cs": 36.4, "Cr": 8.1, "N": 6.1, "O": 15.9}}, "structure": {"cell": {"a": 11.135, "c": 10.034}, "sites": [["Cs", "3a", 0.2961, 0, "2/3"], ["Cs", "3b", 0.4625, 0, "1/6"], ["Cr", "3a", 0.6914, 0, "2/3"], ["N", "3a", 0.9114, 0, "2/3"], ["N", "6c", 0.0923, 0.7482, 0.057], ["N", "6c", 0.244, 0.6846, 0.4222], ["O", "3a", 0.0192, 0, "2/3"], ["O", "6c", 0.0313, 0.7019, 0.6349], ["O", "6c", 0.0886, 0.8921, 0.3976], ["O", "6c", 0.1101, 0.61, 0.4003], ["O", "6c", 0.1319, 0.771, 0.1821], ["O", "6c", 0.1881, 0.4865, 0.0906], ["O", "6c", 0.1829, 0.8063, 0.9729], ["O", "6c", 0.3053, 0.6208, 0.4399]], "relaxed_in": "r²SCAN+U (U = 1 eV on Cr)", "starting_structure": "a measured one from the Crystallography Open Database"}, "ground_state": {"method": "r²SCAN+U", "program": "our DFT code", "energy_above_hull_meV_per_atom": 0, "magnetic_order": "ferromagnetic", "kind_of_order_is_decided_in_this_method": false}, "notes_on_the_results": {"notes": ["The basins leave out 3% of the cell, where the density is under 0.001 electrons per bohr³.", "The remaining notes are on the crystal's structure and ground state.", "The magnetic order is undecided, since the lowest states are too close to rank with confidence.", "The gap depends on the order: in r²SCAN+U and on the same k-points, another state, with opposed spins and no net moment, has a gap that is 0.06 eV wider."]}, "run_times": {"this_property": ["Our DFT code, r²SCAN+U single point with Bader charges (69 atoms, 48 k-points, spin-polarised): 3.0 min on 16 vCPUs (AMD EPYC)."]}}